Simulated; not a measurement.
{"formula": "Cu2MgMn3O8", "space_group": "P4_332", "property": "refractive index and optical absorption", "method": {"name": "r²SCAN+U by independent particles, moved to HSE06's gap, without excitons, local fields, phonons or spin–orbit coupling", "program": "dft", "known_error": "We have no test on magnets, and in our tests on 54 other crystals with direct gaps over 1.2 eV, it missed the refractive index measured below the gap by 3% on average."}, "notes": ["HSE06 can hold up moments and open a false gap in a compound that is really a metal, as many with one d electron or a mixed valence are.", "The onsets share the error of HSE06's gap. In our tests on 44 magnetic insulators of 3d metals, HSE06 missed the measured gap, mostly an edge of absorption, by 0.7 eV on average, and was usually too wide.", "Coordinates of k are in the reciprocal axes of the conventional cell.", "The remaining notes are on the crystal's structure and ground state.", "r²SCAN binds monovalent Cu in oxides too weakly against divalent Cu and the metal, by about 0.1 eV for each Cu atom in our test against measurement. So it makes Cu₂O unstable against CuO and Cu, though the real one is stable.", "r²SCAN+U can choose the wrong magnetic order, or give one to a crystal that really has none."], "caution": "Some of these results are doubtful; see the notes after them.", "values": {"refractive_index_at_long_wavelengths": 3.65, "electronic_permittivity": 13.3, "refractive_index_at_589_nm": 1.98, "abbe_number": null, "onset_of_direct_absorption_at_1_per_μm_eV": 1.05, "onset_above_band_gap_eV": 0.23, "onset_of_direct_absorption_at_10_per_μm_eV": 1.2, "direct_absorption_at_589_nm_per_μm": 60, "efficiency_of_an_ideal_solar_cell_0.5_μm_thick_by_direct_absorption_percent": 23.2}, "structure": {"cell": {"a": 8.292}, "sites": [["Cu", "8c", 0.5041, 0.5041, 0.5041], ["Mg", "4a", 0.125, 0.125, 0.125], ["Mn", "12d", 0.125, 0.6218, 0.6282], ["O", "8c", 0.3647, 0.3647, 0.3647], ["O", "24e", 0.1027, 0.877, 0.1083]], "relaxed_in": "r²SCAN+U (U = 1.7 eV on Mn)", "starting_structure": "a calculated one from the Materials Project"}, "ground_state": {"method": "r²SCAN+U", "program": "dft", "energy_above_hull_meV_per_atom": 4, "magnetic_order": "ferrimagnetic"}, "notes_on_the_results": {"notes": ["Every transition is moved up by 0.64 eV, which makes the least direct gap 0.82 eV, as in HSE06. That is also its band gap.", "The transition across r²SCAN+U's least direct gap, at a point near k = (0.09, 0, 0), is forbidden or nearly so: its Kane energy 2|p|²/m is under 0.01 eV. The first transition at that point whose mean Kane energy is 1 eV or more lies 2.27 eV higher.", "Up to 8 eV, the mean ε₂, smoothed by 0.1 eV, has peaks of 22 at 1.6 eV, 3.6 at 3.7 eV and 7.1 at 4.8 eV.", "Light of 589 nm lies above the direct gap, so the index there is the real part of a complex one, which we haven't tested and which can change fast with the wavelength. The index doesn't rise from 656 nm to 486, where it is 2.76 and 1.39, so it has no Abbe number.", "Sunlight (AM1.5G) offers 53.4 mA/cm² above the band gap of 0.82 eV, of which a film 500 nm thick on a mirror, with no reflection at its front, absorbs 47.5. With only the radiative loss of a perfect absorber with that gap, a film's efficiency would be 23.2%. That is as uncertain as the absorption near the edge.", "The shift exceeds the gap that it corrects, so the strength of the absorption near the edge is uncertain. Where that absorption is strong, the index is uncertain too, even at long wavelengths. In a magnet one shift for all transitions is crude, and those within an ion's own shell, which colour many such crystals, are missing.", "The remaining notes are on the crystal's structure and ground state.", "The crystal has moments on Cu, which has no U, and in our tests on such compounds so narrow a gap in r²SCAN+U was typically a seventh of HSE06's."]}, "run_times": {"this_property": ["HSE06 single point with band energies, 4 runs (56 atoms, 2×2×2 k-mesh, spin-polarised): from 1.8 min (bands at 3 k-points) to 5.2 min (bands at 18 k-points) on 32 vCPUs (AMD EPYC), summing to 14 min.", "PBEsol+U single point, 6 runs (56 atoms, 4 k-points, spin-polarised): 14 to 30 s each on 4 vCPUs (AMD EPYC), summing to 2.1 min.", "PBEsol+U search for the lowest filling of the orbitals (56 atoms, 4 k-points, spin-polarised, light settings): 31 s on 4 vCPUs (AMD EPYC).", "r²SCAN+U single point with independent-particle optics (56 atoms, 128 k-points, 497 bands, k·p interpolation between the k-points, spin-polarised): 3.2 min on 16 vCPUs (AMD EPYC).", "r²SCAN+U single point with independent-particle optics (56 atoms, 128 k-points, 1 k-point for the optics, 122 empty bands, spin-polarised): 4.3 min on 16 vCPUs (AMD EPYC).", "Together these used 9.7 vCPU-hours."]}}